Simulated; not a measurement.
{"material": "Ag(111) on YF₃(001) (β-YF₃ structure)", "family": "metal films on oxides and halides", "design": {"metal": "Ag(111)", "substrate": "YF3(001)"}, "interface": "Ag(111) on YF₃(001) (β-YF₃ structure)", "metal_structure": "fcc", "model": "A clean film on a clean face, at 0 K. It is strained to a common cell with at least six of its atoms to a layer, and never to a smaller one or a multiple of that, even where the two lattices match, so it usually meets the face at many different sites. The work of adhesion is the work to part them, or twice the metal's surface energy if that is less. The contact angle follows from it by the Young–Dupré equation.", "method": "r²SCAN+rVV10 with PAW at 450 eV, in the DFT code. The learned potential PET-MAD searched for the face's reconstruction and the film's placing, and DFT relaxed the lowest that it found, with the ceramic's lower half held and the film's outer layers rigid. There is no dipole correction. Each material's crystal and surface energy, and an insulator's band edges, were calculated once beforehand, and aren't among this design's timed runs.", "check_against_measurements": {"summary": "The work of adhesion was compared with published wetting, mostly read at second hand (Harding 1970, Ogino 1973, Li 1992, Gladkikh 2015, and others). Nearly all is of liquid drops, whose works were divided by 0.78, the median ratio of the liquids' measured tensions to the calculated surface energies. On 46 pairs, changes were 0.73 J/m² off, against 0.84 for predicting none, but changes of substrate alone were no better than predicting none, and Fe, Co and Ni on silica came out about 1 J/m² too low. So the least change is supported only for a change of metal. A single contact angle, fitted to all pairs, does better, at 0.60. Pairs that reacted in the laboratory were left out, though some are allowed here, such as Ti on MgO. The angle was not scored, and the height and the barrier are unchecked. Three pairs that were found later, on Y₂O₃ and BaTiO₃, were missed by 0.4 to 0.6 J/m², and leave those figures nearly as they are. Only 16 of the listed crystals were compared, so the rest are unchecked, as are films of Sb, Bi and compounds.", "properties": {"work of adhesion": {"bar": "missed, with an error in a change of 0.73 J/m² where at most 0.45 was allowed, and 73% of signs right where 80% were needed", "least_change_taken_as_resolved": "0.8 J/m²"}}, "failed": {"a work of adhesion's change between two substrates": "an error in a change of 0.68 J/m², against a bar of 0.45 and 0.60 for predicting no change"}}, "warnings": ["To fit the cell, the film is strained by over 7% in one direction, far more than a thick film would hold. The work to part is that strained film's, while the metal's surface energy, which sets the contact angle and caps the work of adhesion, is the unstrained one."], "work_of_adhesion_J_per_m2": 0.52, "work_to_part_J_per_m2": 0.52, "work_to_part_before_sides_relax_J_per_m2": 0.61, "work_to_part_by_PET_MAD_J_per_m2": 0.35, "contact_angle_degrees": 125, "metal_surface_energy_J_per_m2": 1.24, "ceramic_surface_energy_mean_of_both_faces_J_per_m2": 1.05, "first_layer_above_highest_ceramic_atom_angstrom": 2.38, "first_layer_to_nearest_ceramic_atom": {"Ag–F": {"least_angstrom": 2.5, "mean_angstrom": 3.02}, "Ag–Y": {"least_angstrom": 3.1, "mean_angstrom": 3.7}}, "in_the_top_angstrom_of_a_cell_of_the_bare_face": "3 F and 1 Y", "area_angstrom2": 87.0, "film_principal_strains": [0.0884, -0.0733], "angle_as_laid_between_film_shortest_in_plane_bond_and_face_shortest_repeat_degrees": 12.1, "k_mesh": [3, 3, 1], "electron_barrier_with_HSE06_edges_eV": 4.35, "ceramic_HSE06_gap_on_its_mesh_eV": 10.32, "barrier_range_over_the_middle_atoms_eV": 1.15, "barrier_definition": "The bulk's HSE06 conduction edge, lined up on the electrostatic potential at the slab's middle atoms, less the slab's r²SCAN+rVV10 Fermi level. The range is the span of those atoms' line-ups. That span is between single sites of a thin, relaxed slab, and isn't the mean's error. In 173 test designs the innermost atoms alone moved the mean by at most about 0.25 eV.", "bulk_HSE06_and_r2SCAN_edges_seconds_on_16_CPUs": 31, "crystals": ["YF₃ is indexed in Pnma, with a = 6.364 Å, b = 6.838 Å, c = 4.347 Å, as DFT relaxed it. It started from the Crystallography Open Database's entry 4124705, which PET-MAD relaxed first."], "structure_relaxed_by_PET_MAD": {"cell_angstrom": [[6.364, 6.838, 0.0], [-6.364, 6.838, 0.0], [0.0, 0.0, 28.581]], "elements": ["F", "F", "F", "F", "F", "F", "Y", "Y", "Y", "Y", "F", "F", "F", "F", "F", "F", "F", "F", "F", "F", "F", "F", "Y", "Y", "Y", "Y", "F", "F", "F", "F", "F", "F", "F", "F", "F", "F", "F", "F", "Y", "Y", "Y", "Y", "F", "F", "F", "F", "F", "F", "F", "F", "F", "F", "F", "F", "Y", "Y", "Y", "Y", "F", "F", "F", "F", "F", "F", "Ag", "Ag", "Ag", "Ag", "Ag", "Ag", "Ag", "Ag", "Ag", "Ag", "Ag", "Ag", "Ag", "Ag", "Ag", "Ag", "Ag", "Ag", "Ag", "Ag", "Ag", "Ag", "Ag", "Ag", "Ag", "Ag", "Ag", "Ag", "Ag", "Ag", "Ag", "Ag", "Ag", "Ag", "Ag", "Ag", "Ag", "Ag", "Ag", "Ag", "Ag", "Ag", "Ag", "Ag", "Ag", "Ag", "Ag", "Ag"], "positions_angstrom": [[2.521, 3.184, 5.501], [2.521, 10.023, 5.501], [-3.842, 7.071, 5.5], [2.522, 7.071, 5.5], [0.271, 5.128, 6.167], [0.271, 11.967, 6.167], [-2.383, 8.547, 6.3], [3.981, 8.547, 6.3], [2.376, 5.128, 6.665], [-3.988, 5.128, 6.665], [-0.283, 8.548, 6.825], [-0.283, 1.709, 6.825], [-2.026, 10.697, 6.897], [-2.026, 3.858, 6.897], [4.338, 6.398, 6.897], [-2.026, 6.398, 6.897], [1.156, 3.779, 8.04], [1.156, 10.618, 8.04], [1.156, 6.478, 8.039], [-5.208, 6.478, 8.039], [-3.347, 8.548, 8.199], [3.018, 8.548, 8.199], [-0.738, 11.967, 8.245], [-0.738, 5.129, 8.245], [0.832, 1.71, 8.853], [0.832, 8.548, 8.853], [3.321, 5.129, 8.955], [-3.043, 5.129, 8.955], [-1.056, 9.826, 9.094], [-1.056, 2.987, 9.094], [-1.056, 7.271, 9.094], [5.308, 7.271, 9.094], [2.141, 2.99, 10.282], [2.143, 9.835, 10.283], [-4.217, 7.267, 10.28], [2.146, 7.269, 10.277], [0.237, 5.133, 10.434], [0.243, 11.97, 10.437], [-2.354, 8.552, 10.52], [4.009, 8.552, 10.52], [2.461, 5.129, 11.087], [-3.897, 5.135, 11.09], [-0.137, 8.553, 11.156], [-0.143, 1.707, 11.158], [-2.025, 10.659, 11.279], [-2.03, 3.827, 11.307], [4.333, 6.443, 11.295], [-2.024, 6.449, 11.303], [1.211, 3.867, 12.54], [1.237, 10.721, 12.555], [1.224, 6.398, 12.538], [-5.141, 6.395, 12.544], [-3.385, 8.555, 12.545], [2.989, 8.55, 12.536], [-0.756, 11.967, 12.61], [-0.744, 5.142, 12.626], [0.877, 1.709, 13.078], [0.892, 8.56, 13.075], [3.531, 5.098, 13.308], [-2.786, 5.162, 13.365], [-0.792, 9.965, 13.668], [-0.794, 3.118, 13.691], [-0.764, 7.162, 13.706], [5.567, 7.123, 13.681], [1.467, 12.822, 15.981], [0.991, 15.651, 16.178], [4.683, 9.419, 15.986], [4.108, 12.264, 15.954], [3.596, 15.143, 15.896], [3.073, 18.011, 15.834], [6.783, 11.634, 16.108], [6.247, 14.475, 16.139], [-0.633, 10.522, 16.074], [-1.185, 13.398, 16.071], [2.534, 7.183, 15.939], [2.02, 9.956, 16.019], [0.856, 11.316, 18.375], [0.311, 14.118, 18.429], [4.033, 7.913, 18.349], [3.513, 10.778, 18.352], [2.98, 13.654, 18.322], [2.483, 16.544, 18.362], [6.145, 10.124, 18.424], [5.6, 12.962, 18.405], [5.081, 15.83, 18.381], [-1.812, 11.862, 18.346], [8.292, 12.51, 18.349], [1.385, 8.485, 18.403], [0.187, 9.816, 20.728], [-0.343, 12.665, 20.728], [3.37, 6.396, 20.728], [2.839, 9.246, 20.728], [2.309, 12.095, 20.728], [1.778, 14.944, 20.728], [5.491, 8.676, 20.728], [4.961, 11.525, 20.728], [4.43, 14.375, 20.728], [3.9, 17.224, 20.728], [7.612, 10.955, 20.728], [7.082, 13.805, 20.728], [1.248, 13.235, 23.081], [0.718, 16.084, 23.081], [4.43, 9.816, 23.081], [3.9, 12.665, 23.081], [3.37, 15.514, 23.081], [2.839, 18.364, 23.081], [6.552, 12.095, 23.081], [6.021, 14.944, 23.081], [-0.873, 10.955, 23.081], [-1.404, 13.805, 23.081], [2.309, 7.536, 23.081], [1.778, 10.386, 23.081]]}, "structure_relaxed_by_DFT": {"cell_angstrom": [[6.364, 6.838, 0.0], [-6.364, 6.838, 0.0], [0.0, 0.0, 28.581]], "elements": ["F", "F", "F", "F", "F", "F", "Y", "Y", "Y", "Y", "F", "F", "F", "F", "F", "F", "F", "F", "F", "F", "F", "F", "Y", "Y", "Y", "Y", "F", "F", "F", "F", "F", "F", "F", "F", "F", "F", "F", "F", "Y", "Y", "Y", "Y", "F", "F", "F", "F", "F", "F", "F", "F", "F", "F", "F", "F", "Y", "Y", "Y", "Y", "F", "F", "F", "F", "F", "F", "Ag", "Ag", "Ag", "Ag", "Ag", "Ag", "Ag", "Ag", "Ag", "Ag", "Ag", "Ag", "Ag", "Ag", "Ag", "Ag", "Ag", "Ag", "Ag", "Ag", "Ag", "Ag", "Ag", "Ag", "Ag", "Ag", "Ag", "Ag", "Ag", "Ag", "Ag", "Ag", "Ag", "Ag", "Ag", "Ag", "Ag", "Ag", "Ag", "Ag", "Ag", "Ag", "Ag", "Ag", "Ag", "Ag", "Ag", "Ag"], "positions_angstrom": [[2.521, 3.184, 5.501], [2.521, 10.023, 5.501], [-3.842, 7.071, 5.5], [2.522, 7.071, 5.5], [0.271, 5.128, 6.167], [0.271, 11.967, 6.167], [-2.383, 8.547, 6.3], [3.981, 8.547, 6.3], [2.376, 5.128, 6.665], [-3.988, 5.128, 6.665], [-0.283, 8.548, 6.825], [-0.283, 1.709, 6.825], [-2.026, 10.697, 6.897], [-2.026, 3.858, 6.897], [4.338, 6.398, 6.897], [-2.026, 6.398, 6.897], [1.156, 3.779, 8.04], [1.156, 10.618, 8.04], [1.156, 6.478, 8.039], [-5.208, 6.478, 8.039], [-3.347, 8.548, 8.199], [3.018, 8.548, 8.199], [-0.738, 11.967, 8.245], [-0.738, 5.129, 8.245], [0.832, 1.71, 8.853], [0.832, 8.548, 8.853], [3.321, 5.129, 8.955], [-3.043, 5.129, 8.955], [-1.056, 9.826, 9.094], [-1.056, 2.987, 9.094], [-1.056, 7.271, 9.094], [5.308, 7.271, 9.094], [2.145, 2.99, 10.26], [2.148, 9.833, 10.261], [-4.218, 7.264, 10.263], [2.145, 7.266, 10.259], [0.242, 5.13, 10.404], [0.245, 11.968, 10.408], [-2.354, 8.547, 10.521], [4.01, 8.548, 10.52], [2.466, 5.125, 11.096], [-3.891, 5.131, 11.102], [-0.131, 8.552, 11.123], [-0.136, 1.704, 11.123], [-2.019, 10.653, 11.26], [-2.021, 3.82, 11.273], [4.338, 6.437, 11.268], [-2.017, 6.442, 11.27], [1.206, 3.864, 12.512], [1.223, 10.708, 12.518], [1.22, 6.391, 12.513], [-5.148, 6.388, 12.524], [-3.398, 8.549, 12.512], [2.974, 8.546, 12.506], [-0.76, 11.964, 12.604], [-0.753, 5.134, 12.617], [0.867, 1.706, 13.066], [0.88, 8.551, 13.06], [3.519, 5.101, 13.251], [-2.821, 5.145, 13.271], [-0.795, 9.958, 13.626], [-0.809, 3.104, 13.627], [-0.79, 7.163, 13.629], [5.552, 7.131, 13.622], [1.478, 12.798, 16.008], [0.994, 15.633, 16.155], [4.687, 9.416, 15.968], [4.124, 12.26, 15.963], [3.611, 15.129, 15.924], [3.078, 17.985, 15.881], [6.787, 11.629, 16.08], [6.262, 14.473, 16.103], [-0.629, 10.526, 16.055], [-1.169, 13.39, 16.037], [2.544, 7.156, 15.959], [2.017, 9.934, 16.02], [0.836, 11.314, 18.333], [0.287, 14.125, 18.373], [4.016, 7.919, 18.298], [3.491, 10.777, 18.302], [2.957, 13.649, 18.291], [2.457, 16.53, 18.325], [6.125, 10.13, 18.361], [5.582, 12.974, 18.346], [5.065, 15.838, 18.326], [-1.832, 11.871, 18.295], [8.267, 12.5, 18.31], [1.365, 8.479, 18.354], [0.181, 9.822, 20.634], [-0.35, 12.672, 20.634], [3.363, 6.403, 20.634], [2.833, 9.253, 20.634], [2.302, 12.102, 20.634], [1.772, 14.951, 20.634], [5.484, 8.683, 20.634], [4.954, 11.532, 20.634], [4.424, 14.381, 20.634], [3.893, 17.231, 20.634], [7.606, 10.962, 20.634], [7.076, 13.812, 20.634], [1.241, 13.242, 22.987], [0.711, 16.091, 22.987], [4.424, 9.822, 22.987], [3.893, 12.672, 22.987], [3.363, 15.521, 22.987], [2.832, 18.37, 22.987], [6.545, 12.102, 22.987], [6.015, 14.951, 22.987], [-0.88, 10.962, 22.987], [-1.41, 13.812, 22.987], [2.302, 7.543, 22.987], [1.772, 10.392, 22.987]]}, "run_times": ["search of a film's placings with PET-MAD (112 atoms): 54 s on 16 vCPUs (AMD EPYC).", "r²SCAN+rVV10 relaxation of a slab, 5 runs (48 to 112 atoms): 45 to 336 s each on 16 vCPUs (AMD EPYC, Intel Xeon).", "r²SCAN+rVV10 levels of a slab (112 atoms): 138 s on 16 vCPUs (Intel Xeon)."]}